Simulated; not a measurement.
{"material": "amorphous SiO₂/largely crystalline HfO₂ with an oxide layer of 50% Nd and 50% Sc", "family": "dipole layers between amorphous silica and largely crystalline hafnia", "design": {"dopant": "Sc", "codopant": "Nd", "share": 50}, "added_cations_1e14_per_cm2": {"Nd": 3.63, "Sc": 3.63}, "method": "Learned potentials made this structure. NEP89 quenched the two films, and PET-MAD relaxed them, and then, with every mass set to 25 u, melted the middle of the stack at 5000 K, held it at 3200 K for 4.5 ps, cooled it to 1400 K in 9 ps and then to 100 K, and relaxed it. r²SCAN in our DFT code at 500 eV (PAW, Γ point, dipole correction) then relaxed it for up to 12 steps, towards 0.12 eV/Å. Atoms tagged 0 stayed where the potentials put them, and those tagged 2 moved as one body. The undoped stacks' and crystalline oxides' values were calculated beforehand in our DFT code, with the same PAW files. A threshold shift is the vacuum step of a blank, which is the same stack with a layer of HfO₂, less this stack's. The learned potential is poor for open 4f shells, so it melted La in place of Nd, and only the DFT relaxation tells the two apart. There Nd is trivalent, with its 4f electrons held in the core, so their levels are left out of the gap.", "check_against_measurements": "This method missed its check: for six elements, differences between mean shifts were 0.32 V off, where 0.25 was allowed and predicting no change gives 0.44. That supports a large change's direction, and not its size. The other quantities are unchecked. No measured shift was compared for Nd. Measured with Sc alone, in other stacks: −0.05 V for a whole film of its oxide, with fixed charge taken out (Adachi et al., ECS Transactions 11(4), 157, 2007).", "limits": "There is no silicon channel, gate metal or fixed charge, and the layer was put at the interface by hand. The potentials have no explicit long-range electrostatics. PET-MAD's energies favour large dipoles more than r²SCAN's do, so it probably exaggerates differences between layers. The slab's free faces can set its gap. The melt's height is fixed by an assumed volume for each oxide, which the added thickness mostly repeats.", "note": "This is one small glass. Its step scatters from glass to glass by 0.6 to 1.2 V, depending on the layer, so only the mean of many is a prediction. A state's shares are as our DFT code divides it among the atoms, and another division would give other shares.", "caution": "Some of these results are doubtful; see the notes after them.", "zero_of_the_shifts": "The blank only adds HfO₂ to HfO₂, which should shift nothing, yet its vacuum step lies 0.26 ± 0.05 V from that of the stack with no layer, for an unknown cause. So the zero of these shifts is unsure by about that much, and those from the blank were mostly more negative than the measured ones.", "threshold_shift_of_all_cells_V": {"mean": -0.433, "standard_error": 0.063, "cells": 128, "mean_from_the_stack_with_no_layer": -0.168}, "r2SCAN": {"vacuum_step_hafnia_less_silica_eV": -1.061, "slab_gap_eV": 4.299, "highest_filled_state_shares": {"O": 0.95, "Si": 0.0, "Hf": 0.05, "Nd": 0.0, "Sc": 0.0}, "lowest_empty_state_shares": {"O": 0.28, "Si": 0.02, "Hf": 0.03, "Nd": 0.16, "Sc": 0.51}, "threshold_shift_V": -0.729, "largest_force_left_eV_per_angstrom": 0.409, "dopants": {"Nd": {"effective_coordination_number": 5.5, "oxygen_bond_angstrom": 2.393, "share_of_its_oxygens_on_Si": 0.76, "share_of_its_oxygens_on_Hf": 0.38}, "Sc": {"effective_coordination_number": 4.69, "oxygen_bond_angstrom": 2.058, "share_of_its_oxygens_on_Si": 0.55, "share_of_its_oxygens_on_Hf": 0.45}}, "Si_O_Si_bridges": 40, "oxygens_on_one_Si": 17, "O_O_bonds": 0}, "structure_from_the_learned_potentials": {"cell_angstrom": [10.5, 10.5, 29.0], "elements": "O O Si O Si O Si O O O O Si O Si O O Si O O O O O O Si O O O O Si O O O Si Si Si O O Si O O Si O Si O O Si Si O O Si O Si Si O Si Si O O O O O O O O O O O Si O O Si Si Hf O O Hf O Hf Hf O O O O O O Hf O Hf O O O O O Hf Hf O Hf Hf O O Hf Hf O O Hf Hf Hf O O Hf O Hf O O O O O O Hf Hf O O O Hf O Hf O O O O O O O O O O O O Hf O O O Hf Hf Nd O O Sc O O Nd Sc O O Nd O Sc O Sc O O Nd O O", "tags": "11100011000100101010111111001111011110100100110001010000101110011011010122222211221222221121222212211121121121211122221212121121112111112112112111111111111111111111", "positions_angstrom": [[6.622, 2.992, 10.622], [2.043, 3.824, 13.775], [2.37, 6.675, 10.82], [10.055, 2.446, 9.015], [4.059, 4.326, 6.065], [10.076, 6.903, 7.857], [2.552, 5.812, 16.479], [0.606, 1.14, 17.598], [9.13, 8.247, 5.978], [6.52, 6.773, 7.82], [8.006, 0.011, 5.91], [5.075, 8.286, 11.236], [5.602, 4.932, 5.999], [1.937, 6.441, 5.757], [1.417, 7.504, 9.803], [5.473, 0.71, 6.648], [9.014, 4.898, 11.607], [7.048, 4.171, 8.052], [10.107, 4.642, 12.979], [9.766, 10.467, 7.763], [9.095, 0.355, 10.254], [5.41, 8.186, 9.68], [5.055, 9.729, 11.885], [3.039, 1.904, 9.408], [5.344, 5.182, 9.61], [8.821, 6.49, 12.218], [3.003, 5.303, 5.219], [2.064, 6.485, 7.382], [9.32, 10.385, 11.793], [7.926, 3.973, 12.618], [1.832, 3.008, 9.49], [2.85, 5.336, 10.051], [3.913, 1.186, 6.492], [7.873, 7.638, 11.532], [6.732, 4.315, 9.65], [6.325, 7.477, 12.027], [1.682, 6.389, 12.243], [9.46, 9.825, 6.273], [7.873, 5.181, 10.395], [7.665, 1.368, 8.105], [1.809, 9.397, 6.015], [8.007, 7.813, 9.929], [6.841, 5.403, 6.997], [6.835, 9.361, 8.024], [8.412, 9.027, 12.184], [0.428, 3.094, 10.228], [6.793, 7.977, 8.879], [0.389, 10.054, 5.489], [3.007, 0.001, 5.782], [6.438, 3.252, 12.237], [3.948, 2.685, 5.773], [3.931, 4.523, 9.142], [1.074, 7.456, 8.218], [0.328, 6.162, 5.452], [9.141, 1.09, 8.779], [9.542, 6.713, 6.33], [9.411, 9.287, 16.293], [3.537, 4.511, 7.546], [4.238, 2.979, 9.567], [6.385, 1.995, 13.253], [10.224, 4.504, 10.539], [3.166, 1.264, 7.937], [1.465, 8.93, 7.578], [0.674, 2.471, 11.793], [3.74, 7.383, 11.416], [2.218, 7.992, 5.253], [5.284, 4.298, 12.583], [0.587, 3.372, 13.253], [8.254, 5.712, 6.217], [2.863, 0.842, 10.58], [6.946, 0.243, 7.154], [2.916, 10.104, 14.826], [9.802, 8.854, 23.343], [2.798, 2.357, 21.775], [8.047, 4.761, 23.77], [8.051, 0.947, 22.255], [9.796, 2.359, 21.772], [4.549, 0.947, 22.258], [4.581, 4.962, 18.439], [7.966, 1.352, 20.148], [2.799, 7.605, 21.758], [1.05, 9.999, 23.775], [1.917, 3.847, 18.802], [8.053, 10.003, 23.776], [9.8, 5.078, 21.956], [6.301, 8.856, 23.347], [6.299, 10.332, 21.966], [1.052, 6.192, 22.238], [7.532, 0.616, 15.434], [4.495, 3.504, 19.802], [4.547, 10.002, 23.781], [1.191, 9.016, 19.844], [9.805, 7.605, 21.756], [2.801, 3.61, 23.356], [6.3, 3.614, 23.351], [8.048, 2.317, 23.727], [2.827, 2.278, 19.62], [9.798, 3.611, 23.354], [9.802, 10.332, 21.96], [1.137, 5.004, 16.594], [6.292, 7.505, 19.434], [0.417, 5.246, 18.505], [4.551, 2.315, 23.732], [8.62, 1.869, 17.591], [8.639, 7.392, 16.607], [1.05, 0.946, 22.254], [9.838, 1.673, 19.355], [0.917, 6.406, 20.083], [1.05, 7.556, 23.714], [9.903, 8.161, 19.805], [1.05, 4.755, 23.772], [8.111, 3.812, 17.435], [2.77, 9.284, 13.409], [1.538, 9.662, 15.598], [6.3, 5.078, 21.95], [8.053, 7.563, 23.709], [6.295, 2.358, 21.771], [2.802, 5.075, 21.958], [2.871, 7.899, 19.52], [8.051, 6.196, 22.236], [6.186, 0.597, 18.102], [4.552, 4.759, 23.772], [8.156, 6.948, 20.075], [2.8, 8.854, 23.346], [9.461, 10.023, 18.866], [7.955, 10.46, 17.304], [1.046, 2.312, 23.728], [4.706, 8.804, 19.272], [4.342, 10.009, 15.608], [7.342, 8.525, 17.874], [6.302, 7.608, 21.757], [3.351, 1.568, 17.765], [10.428, 2.463, 14.428], [1.122, 1.282, 20.176], [2.855, 6.413, 17.996], [6.322, 3.531, 18.194], [4.554, 7.562, 23.709], [2.65, 9.152, 17.877], [6.089, 2.029, 19.601], [2.8, 10.33, 21.962], [9.689, 3.68, 18.95], [4.467, 0.97, 20.129], [4.55, 6.194, 22.237], [0.719, 9.652, 17.506], [6.25, 10.206, 13.744], [2.684, 1.133, 14.245], [8.667, 0.894, 12.824], [2.118, 0.451, 12.317], [4.493, 6.343, 20.053], [2.576, 6.745, 15.18], [0.743, 7.945, 13.851], [8.435, 5.526, 14.32], [7.322, 6.837, 15.202], [6.104, 6.119, 18.054], [3.641, 5.45, 13.45], [10.446, 7.552, 17.946], [8.363, 2.109, 14.351], [3.738, 4.659, 16.449], [4.325, 10.298, 17.787], [9.004, 5.589, 17.526], [8.047, 3.846, 15.45], [1.876, 2.577, 16.162], [9.87, 6.683, 15.075], [0.35, 9.969, 12.164]]}, "structure_after_r2SCAN": {"cell_angstrom": [10.5, 10.5, 29.0], "elements": "O O Si O Si O Si O O O O Si O Si O O Si O O O O O O Si O O O O Si O O O Si Si Si O O Si O O Si O Si O O Si Si O O Si O Si Si O Si Si O O O O O O O O O O O Si O O Si Si Hf O O Hf O Hf Hf O O O O O O Hf O Hf O O O O O Hf Hf O Hf Hf O O Hf Hf O O Hf Hf Hf O O Hf O Hf O O O O O O Hf Hf O O O Hf O Hf O O O O O O O O O O O O Hf O O O Hf Hf Nd O O Sc O O Nd Sc O O Nd O Sc O Sc O O Nd O O", "tags": "11100011000100101010111111001111011110100100110001010000101110011011010122222211221222221121222212211121121121211122221212121121112111112112112111111111111111111111", "positions_angstrom": [[6.605, 3.11, 10.625], [1.886, 3.829, 13.753], [2.401, 6.649, 10.794], [10.055, 2.446, 9.015], [4.059, 4.326, 6.065], [10.076, 6.903, 7.857], [2.086, 5.959, 16.251], [0.148, 1.268, 17.361], [9.13, 8.247, 5.978], [6.52, 6.773, 7.82], [8.006, 0.011, 5.91], [5.157, 8.142, 11.299], [5.602, 4.932, 5.999], [1.937, 6.441, 5.757], [1.469, 7.528, 9.794], [5.473, 0.71, 6.648], [9.008, 5.026, 11.504], [7.048, 4.171, 8.052], [9.986, 4.632, 12.923], [9.766, 10.467, 7.763], [9.024, 0.346, 10.211], [5.422, 8.181, 9.715], [5.121, 9.544, 12.03], [3.056, 1.905, 9.413], [5.337, 5.225, 9.576], [9.011, 6.632, 12.052], [3.003, 5.303, 5.219], [2.064, 6.485, 7.382], [9.195, 10.476, 11.77], [7.735, 4.345, 12.499], [1.834, 2.982, 9.504], [2.831, 5.319, 10.003], [3.913, 1.186, 6.492], [7.93, 7.729, 11.484], [6.742, 4.392, 9.623], [6.436, 7.294, 11.933], [1.635, 6.374, 12.181], [9.46, 9.825, 6.273], [7.937, 5.277, 10.238], [7.665, 1.368, 8.105], [1.809, 9.397, 6.015], [8.048, 7.906, 9.879], [6.841, 5.403, 6.997], [6.835, 9.361, 8.024], [8.388, 9.104, 12.183], [0.418, 3.122, 10.203], [6.793, 7.977, 8.879], [0.389, 10.054, 5.489], [3.007, 0.001, 5.782], [6.329, 3.497, 12.199], [3.948, 2.685, 5.773], [3.944, 4.526, 9.133], [1.074, 7.456, 8.218], [0.328, 6.162, 5.452], [9.141, 1.09, 8.779], [9.542, 6.713, 6.33], [8.918, 9.442, 16.12], [3.537, 4.511, 7.546], [4.248, 2.984, 9.56], [6.322, 2.269, 13.244], [10.255, 4.546, 10.503], [3.166, 1.264, 7.937], [1.465, 8.93, 7.578], [0.625, 2.475, 11.772], [3.782, 7.274, 11.471], [2.218, 7.992, 5.253], [5.049, 4.399, 12.478], [0.433, 3.364, 13.225], [8.254, 5.712, 6.217], [2.904, 0.858, 10.613], [6.946, 0.243, 7.154], [2.467, 10.104, 14.794], [9.298, 8.943, 23.107], [2.294, 2.446, 21.538], [7.543, 4.85, 23.534], [7.547, 1.036, 22.018], [9.292, 2.448, 21.535], [4.045, 1.036, 22.022], [4.096, 5.056, 18.222], [7.47, 1.476, 19.888], [2.295, 7.694, 21.522], [0.546, 10.088, 23.539], [1.479, 3.944, 18.475], [7.549, 10.092, 23.54], [9.296, 5.166, 21.719], [5.797, 8.945, 23.111], [5.795, 10.421, 21.729], [0.548, 6.282, 22.002], [6.953, 0.48, 15.199], [4.011, 3.603, 19.589], [4.043, 10.091, 23.544], [0.651, 9.071, 19.759], [9.301, 7.694, 21.519], [2.297, 3.699, 23.12], [5.796, 3.702, 23.115], [7.544, 2.406, 23.491], [2.33, 2.397, 19.402], [9.294, 3.7, 23.117], [9.298, 10.42, 21.723], [0.687, 5.124, 16.316], [5.795, 7.575, 19.217], [-0.049, 5.364, 18.235], [4.047, 2.404, 23.495], [8.128, 1.922, 17.275], [8.222, 7.496, 16.357], [0.546, 1.035, 22.017], [9.354, 1.754, 19.083], [0.448, 6.46, 19.844], [0.546, 7.646, 23.477], [9.375, 8.273, 19.58], [0.546, 4.844, 23.535], [7.66, 3.906, 17.21], [2.564, 9.376, 13.332], [1.006, 9.706, 15.352], [5.796, 5.167, 21.714], [7.549, 7.652, 23.473], [5.791, 2.447, 21.535], [2.298, 5.164, 21.721], [2.315, 7.973, 19.336], [7.547, 6.285, 22.0], [5.665, 0.708, 17.894], [4.048, 4.848, 23.536], [7.655, 6.993, 19.858], [2.296, 8.943, 23.11], [8.971, 10.138, 18.654], [7.406, 10.513, 17.111], [0.542, 2.401, 23.492], [4.184, 8.854, 19.132], [3.821, 9.958, 15.682], [6.871, 8.588, 17.702], [5.798, 7.697, 21.521], [2.897, 1.692, 17.582], [10.279, 2.476, 14.411], [0.624, 1.396, 19.936], [2.357, 6.522, 17.768], [5.841, 3.622, 17.944], [4.05, 7.651, 23.473], [2.084, 9.284, 17.756], [5.594, 2.143, 19.362], [2.296, 10.419, 21.726], [9.247, 3.753, 18.649], [3.958, 1.059, 19.887], [4.046, 6.283, 22.0], [0.186, 9.785, 17.261], [5.166, 10.876, 13.791], [2.552, 1.175, 14.22], [8.693, 1.157, 12.681], [1.905, 0.548, 12.237], [3.986, 6.4, 19.825], [2.166, 6.921, 14.982], [0.472, 7.954, 13.531], [8.216, 5.525, 14.204], [6.941, 6.647, 15.111], [5.613, 6.199, 17.837], [3.44, 5.471, 13.51], [9.982, 7.662, 17.739], [8.158, 1.942, 14.381], [3.301, 4.824, 16.168], [3.801, 10.38, 17.781], [8.582, 5.678, 17.259], [7.819, 3.805, 15.252], [1.527, 2.755, 16.058], [9.511, 6.937, 14.867], [0.234, 10.002, 12.086]]}, "notes_on_the_results": {"known_limit": "Where our DFT code holds a lanthanide's 4f shell in the core, it uses pslibrary's PAW files with an added f projector. That projector was set by agreement with VASP, so a repeat in VASP isn't wholly independent. "}, "run_times": ["melt and quench of 2 cells with the learned potential PET-MAD, 64 runs (164 atoms): 2,202 to 6,378 s each on 4 vCPUs (AMD EPYC, Intel Xeon).", "r²SCAN relaxation in our DFT code, 128 runs (164 atoms): 132 to 704 s each on 16 vCPUs (AMD EPYC, Intel Xeon).", "HSE06 single point in our DFT code, 4 runs (164 atoms): 435 to 778 s each on 16 vCPUs (AMD EPYC)."]}